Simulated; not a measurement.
{"formula": "Ag5Al2", "space_group": "C2/m", "property": "plasma frequency and Fermi velocity", "method": {"name": "r²SCAN", "program": "The DFT code and BoltzTraP2 26.3.1", "known_error": "In our tests on 28 metals, its plasma frequencies missed the measured ones by 13% in the median and were mostly too high, most of all in the magnets Fe and FeSn, at 1.7 and 2.6 times the measured."}, "notes": ["BoltzTraP2 interpolated the bands from 3572 irreducible k-points. The sums over the Fermi surface are at 300 K, without spin–orbit coupling. The plasma frequency is Drude's, unscreened. All electrons are taken to have one mean free path λ, which isn't calculated. Correlations that make electrons heavier are left out."], "caution": "The crystal's structure or ground state is in some doubt; see the notes after the results.", "structure": {"cell": {"a": 8.767, "b": 4.143, "c": 6.509, "beta": 100.75}, "sites": [["Ag", "2a", 0, 0, 0], ["Ag", "4i", 0.145, 0, 0.4315], ["Ag", "4i", 0.4274, 0, 0.2705], ["Al", "4i", 0.2816, 0, 0.8485]], "relaxed_in": "r²SCAN", "starting_structure": "a calculated one from the Alexandria database"}, "values": {"plasma_frequency_eV": 7.73, "rms_fermi_velocity_1e5_m_per_s": 11.9, "resistivity_times_mean_free_path_1e-16_ohm_m2": 10.1, "lowest_plasma_frequency_eV": 7.57, "highest_plasma_frequency_eV": 7.82, "resistivity_times_mean_free_path_along_best_axis_1e-16_ohm_m2": 9.75, "resistivity_times_mean_free_path_along_worst_axis_1e-16_ohm_m2": 10.6}, "ground_state": {"method": "r²SCAN", "program": "dft", "energy_above_hull_meV_per_atom": 29, "magnetic_order": "none"}, "notes_on_the_results": {"notes": ["The plasma frequency is 7.82 eV along b, 7.80 at 18° from a and 7.57 at 18° from the normal to the ab plane, with a root mean square of 7.73. On their own k-mesh, these sums have 0.27 states per eV and atom at the Fermi level.", "The resistivity times λ is 9.75 × 10⁻¹⁶ Ω m² at 4° from a, 9.94 along b and 10.6 at 4° from the normal to the ab plane, with a harmonic mean of 10.1.", "The remaining notes are on the crystal's structure and ground state.", "Another structure of this formula, one from Alexandria in space group C2/c, lies 8 meV per atom below the crystal."]}, "run_times": {"this_property": ["r²SCAN single point with band energies, 10 runs (7 atoms, 400 k-points): from 7 s (bands at 663 k-points) to 16 s (bands at 1,191 k-points) on 16 vCPUs (AMD EPYC), summing to 1.8 min.", "BoltzTraP2, band interpolation and Boltzmann transport, 3 runs (7 atoms, 5 bands): from 12 s (205 irreducible k-points) to 15 s (466 irreducible k-points) on 4 vCPUs (AMD EPYC), summing to 39 s.", "BoltzTraP2, band interpolation and Boltzmann transport (7 atoms, 5 bands, 3,572 irreducible k-points): 37 s on 32 vCPUs (Intel Xeon).", "Together these used 51 vCPU-minutes."]}}